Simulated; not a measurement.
{"title": "First ligand exchange, on hydroxylated wurtzite ZnO(10-10), with 3.0 terminal OH, 3.0 bridging OH and 3.0 H₂O per nm²: Sn(NMe₂)₄ binds at O–H and loses NMe₂ as HNMe₂", "sort": "first ligand exchange", "process": "Steps of this sort occur in a precursor's half-cycle of atomic layer deposition. These molecules and this surface are one of many combinations that were calculated for comparison, and need not be a working process.", "equation": "O–H* + Sn(NMe₂)₄ → O–Sn(NMe₂)₃* + HNMe₂", "notation": "A star marks what is bound to the surface. NMe₂ is dimethylamido.", "surface": "hydroxylated wurtzite ZnO(10-10), with 3.0 terminal OH, 3.0 bridging OH and 3.0 H₂O per nm²", "molecules": ["Sn(NMe₂)₄, tetrakis(dimethylamido)tin (TDMASn)", "HNMe₂, dimethylamine"], "series": [{"series": "on several surfaces: Sn(NMe₂)₄ binds at X–H and loses NMe₂ as HNMe₂", "what_changes": "the surface", "here": "hydroxylated wurtzite ZnO(10-10), with 3.0 terminal OH, 3.0 bridging OH and 3.0 H₂O per nm²"}, {"series": "on hydroxylated wurtzite ZnO(10-10), with 3.0 terminal OH, 3.0 bridging OH and 3.0 H₂O per nm²: M(NMe₂)₄ binds at O–H and loses NMe₂ as HNMe₂", "what_changes": "the central atom M", "here": "Sn"}], "method": {"slab": "The slab was cut from the bulk crystal, with 4 bilayers, of which the lowest 2 are held. Water was partly split on it, at places that were sought with the learned potential PET-MAD and ranked in r²SCAN+rVV10. Its back has the same ending, which is held too. The cell has r²SCAN+rVV10's own lattice constants. For this record DFT relaxed all but the 88 held atoms of the slab's 176 (Zn₆₄H₃₂O₈₀), in a periodic cell of 12.90 by 10.39 Å at 90° (1.34 nm²) that is 32.5 Å high.", "dft": "Plane-wave PAW DFT in our DFT code, with a cutoff of 540 eV (around which the plane waves fade out), the Γ point alone, Gaussian smearing of 0.01 eV and a dipole correction. Each gas is one molecule in a box, at the same cutoff. Structures were converged on r²SCAN+rVV10's own forces, to 0.03 eV/Å unless a doubt says otherwise, by our optimiser, in which a learned potential only chooses the next point. Each energy is then a single point with a search for lower electronic states, magnetic ones included. The values in HSE06-D3(BJ), rev-vdW-DF2 and RPBE are such single points on r²SCAN+rVV10's structures, and not those methods' own minima or saddles. RPBE has no dispersion term, so can put a state that dispersion binds, as it does a large adsorbed molecule, far too high.", "search": "Paths were searched with the potential PET-MAD (PET-MAD-S 1.6, learned from r²SCAN without spin), with D3(BJ) added. From 30 choices of reacting atoms it relaxed 224 poses with the bonds half made, tried to climb from 32 of them to saddles, and drove the bonds from 20 other starts, and found 30 paths, repeats included. The choices were of these sorts: at an OH bonded to one Zn, with that group's own hydrogen; at an OH₂ bonded to one Zn, with that group's own hydrogen; at an OH bonded to three Zn, with that group's own hydrogen; at an OH₂ bonded to one Zn, with the proton of a neighbour, an OH bonded to one Zn; at an OH bonded to three Zn, with the proton of a neighbour, an OH bonded to one Zn; at an OH bonded to one Zn, with the proton of a neighbour, an OH bonded to three Zn; at an OH bonded to one Zn, with the proton of a neighbour, an OH₂ bonded to one Zn; at an OH₂ bonded to one Zn, with that group's own hydrogen, from a start that also touches an O atom bonded to three Zn; and 4 more. A second learned potential made 192 further searches for saddles and relaxed 200 poses of the adsorbed gas. 8 of the lowest paths were then tried in DFT. The record gives one that runs downhill from the gas if there is one, and otherwise the lowest, preferring those without side reactions. Each saddle has a negative curvature in DFT, and was followed down on both sides. A lower path, or another reaction altogether, may exist. Any barrier between the gas and the path's start wasn't searched for in DFT.", "zero_point_terms": "They are harmonic, from the vibrations of 20 atoms at and around the reacting bonds, with all the others held. Each is for r²SCAN+rVV10's own states, and needn't suit a method whose value is between others. None is given for a value whose free molecule isn't wholly among those atoms.", "warnings": "The optimiser's points go through the program's interface for dynamics, which can warn of a trajectory's energy whenever the search jumps to an unrelated structure. A real change of electronic state at a given structure shows against its single point, and is then listed as a doubt."}, "known_errors": ["This sort of step missed our check against measurements. Against 4 measured apparent activation energies, of silanes with silica's OH and of water with Al–CH₃, with zero-point terms added, r²SCAN+rVV10 was off by 0.27 eV on average (31% of their mean size), and too low in 2. On the same structures the error was 0.26 eV (30%) in HSE06-D3(BJ), 0.28 eV (33%) in rev-vdW-DF2, 0.48 eV (56%) in RPBE. Of 5 differences over 0.3 eV between those cases, r²SCAN+rVV10 had the right sign in 3, and was off by 0.45 eV (55%) on average. One reference was measured in supercritical CO₂, and one is our slope through two measured rates. No barrier of a metal precursor, or on a nitride, was checked. As a rough test of energies, one molecule's ligand exchanges in r²SCAN+rVV10 released this share of a whole cycle's measured heat, which includes the film's condensation: 72% for Al₂O₃.", "In 97 random steps of this kind, searched with one potential, a second search with twice the tries found a path more than 0.1 eV lower, or one with no barrier, in 16, where barriers averaged 0.9 eV. Three slower ones hadn't ended, and neither search can find a mechanism that wasn't among its routes.", "On our structures, mostly of non-metals, VASP's single points repeated 133 of r²SCAN+rVV10's barriers to 0.008 eV on average (1% of their mean size), and 159 reaction energies to 0.012 eV (1%). A finer k-mesh moved such values by under 0.01 eV on average (under 1%), and by 0.17 eV at most.", "Energies are electronic ones, extrapolated to no smearing, with no zero-point, thermal or entropy terms and no spin–orbit coupling. They hold for this slab and coverage, and the slab's size wasn't varied for this case."], "doubts": ["Some of these results are doubtful; see the notes after them."], "reacting_bonds": {"site_and_mechanism": "at an OH bonded to one Zn, with the proton of a neighbour, an OH₂ bonded to one Zn", "bonds_to_form": ["H169–N179", "Sn177–O164"], "bonds_to_break": ["O162–H169"], "bonds_free_to_break_or_stay": ["Sn177–N179"]}, "outcome": "One saddle was found on the path. The path's largest rise is from the path's end to the products apart.", "values": [{"quantity": "barrier", "definition": "The energy of the saddle less that of the path's start.", "eV": {"r²SCAN+rVV10": 0.0, "HSE06-D3(BJ)": 0.0, "rev-vdW-DF2": 0.0, "RPBE": -0.02}, "agreement": "The slab's 3 methods with dispersion span 0.00 eV.", "zero_point_term_to_add_eV": {"r²SCAN+rVV10": -0.03}}, {"quantity": "saddle's energy from the gas", "definition": "The energy of the saddle less that of the reactants apart. It's negative where the saddle lies below the gas's level.", "eV": {"r²SCAN+rVV10": -1.44, "HSE06-D3(BJ)": -1.22, "rev-vdW-DF2": -1.03, "RPBE": 1.09}, "agreement": "The slab's 3 methods with dispersion agree on the sign, and span 0.41 eV, or 28% of r²SCAN+rVV10's value. RPBE, without dispersion, has the opposite sign to r²SCAN+rVV10."}, {"quantity": "reverse barrier", "definition": "The energy of the saddle less that of the path's end.", "eV": {"r²SCAN+rVV10": 0.08, "HSE06-D3(BJ)": 0.07, "rev-vdW-DF2": 0.1, "RPBE": 0.16}, "agreement": "The slab's 3 methods with dispersion span 0.03 eV.", "zero_point_term_to_add_eV": {"r²SCAN+rVV10": -0.09}}, {"quantity": "largest rise", "definition": "Each method's own largest rise from one state to a later one, between the reactants and the products, among the states that it calculated. In r²SCAN+rVV10 it's from the path's end to the products apart.", "eV": {"r²SCAN+rVV10": 0.37, "HSE06-D3(BJ)": 0.22, "rev-vdW-DF2": 0.31, "RPBE": 1.11}, "agreement": "The slab's 3 methods with dispersion span 0.15 eV, or 41% of r²SCAN+rVV10's value.", "zero_point_term_to_add_eV": {"r²SCAN+rVV10": -0.06}}, {"quantity": "adsorption energy", "definition": "The energy of the path's start less that of the reactants apart. It's negative where the gas binds, before it reacts. Only places near the reacting sites were searched.", "eV": {"r²SCAN+rVV10": -1.44, "HSE06-D3(BJ)": -1.22, "rev-vdW-DF2": -1.02, "RPBE": 1.11}, "agreement": "The slab's 3 methods with dispersion agree on the sign, and span 0.42 eV, or 29% of r²SCAN+rVV10's value. RPBE, without dispersion, has the opposite sign to r²SCAN+rVV10."}, {"quantity": "reaction energy", "definition": "The energy of the products apart less that of the reactants apart. It's negative where the step releases energy. The surface after was relaxed from this path's end, and may not be in its lowest form.", "eV": {"r²SCAN+rVV10": -1.15, "HSE06-D3(BJ)": -1.07, "rev-vdW-DF2": -0.82, "RPBE": 0.26}, "agreement": "The slab's 3 methods with dispersion agree on the sign, and span 0.33 eV, or 29% of r²SCAN+rVV10's value. RPBE, without dispersion, has the opposite sign to r²SCAN+rVV10."}, {"quantity": "reaction energy to the lowest product found", "definition": "The same equation's energy, to the lowest product of a separate search over sites and conformers, which a learned potential proposed and DFT relaxed. No path to that product was calculated. This case's series take this value. Its route or site, before it relaxed: at an OH₂ bonded to one Zn, with the proton of a neighbour, an OH bonded to one Zn. In it O162 is bonded to H159, Zn141 and Sn177; O164 is bonded to H169, Zn149 and Sn177; H169 is bonded to O164; Sn177 is bonded to N197, O162, N206, N179 and O164.", "eV": {"r²SCAN+rVV10": -1.34, "HSE06-D3(BJ)": -1.26, "rev-vdW-DF2": -0.98, "RPBE": 0.25}, "agreement": "The slab's 3 methods with dispersion agree on the sign, and span 0.36 eV, or 27% of r²SCAN+rVV10's value. RPBE, without dispersion, has the opposite sign to r²SCAN+rVV10."}, {"quantity": "reaction energy before anything leaves", "definition": "The energy of the path's end less that of the reactants apart.", "eV": {"r²SCAN+rVV10": -1.52, "HSE06-D3(BJ)": -1.29, "rev-vdW-DF2": -1.13, "RPBE": 0.93}, "agreement": "The slab's 3 methods with dispersion agree on the sign, and span 0.39 eV, or 26% of r²SCAN+rVV10's value. RPBE, without dispersion, has the opposite sign to r²SCAN+rVV10."}, {"quantity": "desorption energy of what leaves", "definition": "The energy of the products apart less that of the path's end. It includes the surface's relaxation afterwards, and no barrier to it was searched for.", "eV": {"r²SCAN+rVV10": 0.37, "HSE06-D3(BJ)": 0.22, "rev-vdW-DF2": 0.31, "RPBE": -0.68}, "agreement": "The slab's 3 methods with dispersion agree on the sign, and span 0.15 eV, or 41% of r²SCAN+rVV10's value. RPBE, without dispersion, has the opposite sign to r²SCAN+rVV10.", "zero_point_term_to_add_eV": {"r²SCAN+rVV10": -0.06}}], "notes": ["No rate is given, since the barrier or the vibrations that were calculated don't support one."], "states": {"about": "All of these are r²SCAN+rVV10's, unless a key names another method. An atom's number is its place in the cell, and a bonded neighbour is any atom within about 1.3 times the sum of the covalent radii, which at a saddle can be a mere contact. Energies count from the surface before the step, with any arriving gas far away. An imaginary wavenumber is from DFT's curvature along a direction that the optimiser's model gave, so its size is a lower limit. Stiff vibrations are the harmonic ones above 1300 cm⁻¹, of the atoms around the reacting bonds alone. A slab's gap and edges are those of the whole thin slab at its k-points, surface states and underside included, so they aren't the material's own. Where a molecule has no bound empty level, its LUMO is a state of its box. The dipole is the whole cell's, and is positive where its positive end is on top.", "in_order": [{"state": "the surface before the step", "is": "a minimum", "lengths_Å": {"O162–H169": 1.0}, "stiff_vibrations_per_cm": [1700, 3004, 3072, 3839], "bonded_neighbours_Å": {"O162": "H169 1.00, H159 1.00, Zn141 2.02", "O164": "H173 0.96, Zn149 1.93", "H169": "O162 1.00"}, "bader_charges_e": {"O162": -1.26, "O164": -1.25, "H169": 0.64}, "gap_eV": {"r²SCAN+rVV10": 1.8, "HSE06-D3(BJ)": 3.14}, "band_edges_from_the_vacuum_eV": {"r²SCAN+rVV10": {"highest_filled": -5.87, "lowest_empty": -4.07}, "HSE06-D3(BJ)": {"highest_filled": -6.81, "lowest_empty": -3.67}}, "dipole_e_Å": -0.04}, {"state": "the arriving gas", "is": "a molecule of SnC₈H₂₄N₄", "lengths_Å": {"Sn177–N179": 2.03}, "bonded_neighbours_Å": {"Sn177": "N179 2.03, N197 2.03, N206 2.03, N188 2.03", "N179": "C178 1.45, C180 1.45, Sn177 2.03"}, "bader_charges_e": {"Sn177": 2.14, "N179": -1.23}, "homo_lumo_gap_eV": {"r²SCAN+rVV10": 3.89, "HSE06-D3(BJ)": 4.82}}, {"state": "the path's start", "is": "a minimum", "energy_eV": -1.44, "lengths_Å": {"H169–N179": 1.47, "Sn177–O164": 2.18, "O162–H169": 1.09, "Sn177–N179": 2.11}, "bonded_neighbours_Å": {"O162": "H159 0.99, H169 1.09, Zn141 1.97", "O164": "H173 0.97, Zn149 1.92, Sn177 2.18", "H169": "O162 1.09", "Sn177": "N188 2.05, N197 2.08, N179 2.11, N206 2.12, O164 2.18", "N179": "C180 1.47, C178 1.47, Sn177 2.11"}, "bader_charges_e": {"O162": -1.27, "O164": -1.26, "H169": 0.6, "Sn177": 2.25, "N179": -1.21, "sum over the atoms from the gas": 0.1}, "gap_eV": {"r²SCAN+rVV10": 0.5, "HSE06-D3(BJ)": 1.53}, "dipole_e_Å": -0.07}, {"state": "the saddle", "is": "a saddle", "energy_eV": -1.44, "lengths_Å": {"H169–N179": 1.4, "Sn177–O164": 2.18, "O162–H169": 1.13, "Sn177–N179": 2.12}, "angles_deg": {"O162–H169–N179": 166, "Sn177–N179–H169": 113, "N179–Sn177–O164": 86}, "imaginary_wavenumber_per_cm": 99, "bonded_neighbours_Å": {"O162": "H159 0.99, H169 1.13, Zn141 1.96", "O164": "H173 0.97, Zn149 1.92, Sn177 2.18", "H169": "O162 1.13", "Sn177": "N188 2.05, N197 2.08, N206 2.12, N179 2.12, O164 2.18", "N179": "C180 1.47, C178 1.47, Sn177 2.12"}, "bader_charges_e": {"O162": -1.27, "O164": -1.26, "H169": 0.59, "Sn177": 2.25, "N179": -1.2}, "gap_eV": {"r²SCAN+rVV10": 0.53, "HSE06-D3(BJ)": 1.56}, "dipole_e_Å": -0.06}, {"state": "the path's end", "is": "a minimum", "energy_eV": -1.52, "lengths_Å": {"H169–N179": 1.09, "Sn177–O164": 2.16, "O162–H169": 1.51, "Sn177–N179": 2.19}, "bonded_neighbours_Å": {"O162": "H159 0.97, Zn141 1.91", "O164": "H173 0.97, Zn149 1.94, Sn177 2.16", "H169": "N179 1.09", "Sn177": "N188 2.05, N197 2.07, N206 2.10, N179 2.19, O164 2.16", "N179": "H169 1.09, C178 1.48, C180 1.48, Sn177 2.19"}, "bader_charges_e": {"O162": -1.27, "O164": -1.26, "H169": 0.53, "Sn177": 2.25, "N179": -1.19}, "gap_eV": {"r²SCAN+rVV10": 0.97, "HSE06-D3(BJ)": 2.02}, "dipole_e_Å": 0.24}, {"state": "the surface after the step", "is": "a minimum", "lengths_Å": {"Sn177–O164": 2.1}, "stiff_vibrations_per_cm": [3205, 3744], "bonded_neighbours_Å": {"O162": "H159 0.99, Zn141 1.96, Sn177 2.10", "O164": "H173 0.97, Zn149 1.93, Sn177 2.10", "Sn177": "N197 2.06, N188 2.08, N206 2.09, O164 2.10, O162 2.10"}, "bader_charges_e": {"O162": -1.29, "O164": -1.25, "Sn177": 2.31}, "gap_eV": {"r²SCAN+rVV10": 0.77, "HSE06-D3(BJ)": 1.8}, "band_edges_from_the_vacuum_eV": {"r²SCAN+rVV10": {"highest_filled": -4.77, "lowest_empty": -4.0}, "HSE06-D3(BJ)": {"highest_filled": -5.41, "lowest_empty": -3.61}}, "dipole_e_Å": 0.01, "other_bonds_since_the_reactants": "O162–Sn177 formed"}, {"state": "the leaving gas", "is": "a molecule of C₂H₇N", "lengths_Å": {"H169–N179": 1.01}, "bonded_neighbours_Å": {"H169": "N179 1.01", "N179": "H169 1.01, C178 1.45, C180 1.45"}, "bader_charges_e": {"H169": 0.34, "N179": -1.03}, "homo_lumo_gap_eV": {"r²SCAN+rVV10": 5.15, "HSE06-D3(BJ)": 5.61}}]}, "structures": {"about": "Positions in Å of the reacting groups and the atoms that hold them, with the vacuum along +z. The slab is periodic in its plane, so two bonded atoms may be printed a cell apart. The minima and saddles are r²SCAN+rVV10's.", "the path's start": "Zn141 4.84 7.83 17.71; Zn149 1.60 7.74 17.70; H159 4.83 5.80 19.01; O162 4.91 6.73 19.34; O164 1.09 7.39 19.51; H169 4.18 6.96 20.12; H173 0.12 7.35 19.53; Sn177 1.53 6.66 21.52; C178 4.42 7.28 22.33; N179 3.45 7.52 21.26; C180 3.43 8.95 20.92; H181 4.24 7.92 23.20; H182 5.43 7.50 21.95; H183 4.38 6.25 22.66; H184 2.74 9.13 20.09; H185 4.43 9.27 20.62; H186 3.12 9.57 21.77; C187 -1.00 7.45 22.95; N188 0.03 7.95 22.07; C189 -0.40 9.11 21.33; H190 -0.67 6.56 23.48; H191 -1.93 7.20 22.41; H192 -1.26 8.21 23.71; H193 -0.71 9.90 22.03; H194 0.40 9.51 20.71; H195 -1.27 8.92 20.68; C196 1.44 4.70 24.00; N197 1.86 5.96 23.44; C198 1.94 6.97 24.48; H199 0.46 4.76 24.51; H200 1.36 3.93 23.23; H201 2.16 4.34 24.74; H202 1.00 7.06 25.06; H203 2.14 7.96 24.06; H204 2.73 6.73 25.20; C205 2.80 4.03 20.82; N206 1.59 4.80 20.50; C207 0.37 4.00 20.65; H208 3.67 4.70 20.82; H209 2.97 3.27 20.06; H210 2.76 3.52 21.79; H211 -0.51 4.65 20.59; H212 0.31 3.44 21.59; H213 0.27 3.27 19.83", "the saddle": "Zn141 4.84 7.83 17.72; Zn149 1.61 7.74 17.69; H159 4.82 5.82 19.03; O162 4.89 6.75 19.35; O164 1.10 7.39 19.51; H169 4.14 6.99 20.17; H173 0.13 7.34 19.52; Sn177 1.52 6.67 21.52; C178 4.42 7.29 22.34; N179 3.45 7.53 21.26; C180 3.42 8.96 20.94; H181 4.23 7.91 23.21; H182 5.42 7.52 21.96; H183 4.39 6.25 22.65; H184 2.74 9.15 20.10; H185 4.42 9.30 20.65; H186 3.09 9.57 21.79; C187 -0.99 7.52 22.97; N188 0.04 7.98 22.06; C189 -0.39 9.13 21.30; H190 -0.65 6.63 23.50; H191 -1.92 7.27 22.44; H192 -1.23 8.29 23.71; H193 -0.67 9.95 21.99; H194 0.40 9.50 20.64; H195 -1.28 8.93 20.67; C196 1.43 4.74 24.01; N197 1.85 6.00 23.46; C198 1.93 7.01 24.49; H199 0.45 4.80 24.52; H200 1.35 3.97 23.25; H201 2.15 4.39 24.77; H202 1.00 7.10 25.07; H203 2.12 8.00 24.06; H204 2.73 6.79 25.20; C205 2.79 4.04 20.84; N206 1.58 4.80 20.53; C207 0.36 4.00 20.67; H208 3.66 4.70 20.82; H209 2.95 3.26 20.09; H210 2.77 3.55 21.82; H211 -0.52 4.65 20.60; H212 0.30 3.44 21.61; H213 0.27 3.27 19.86", "the path's end": "Zn141 4.85 7.82 17.80; Zn149 1.62 7.75 17.69; H159 4.85 5.89 19.12; O162 4.86 6.81 19.42; O164 1.07 7.45 19.53; H169 3.84 7.20 20.47; H173 0.10 7.38 19.49; Sn177 1.37 6.70 21.53; C178 4.29 7.37 22.43; N179 3.34 7.63 21.34; C180 3.26 9.08 21.06; H181 4.02 7.93 23.33; H182 5.29 7.68 22.10; H183 4.29 6.31 22.68; H184 2.63 9.26 20.19; H185 4.26 9.47 20.86; H186 2.83 9.61 21.92; C187 -1.12 7.58 22.96; N188 -0.09 8.04 22.05; C189 -0.54 9.16 21.26; H190 -0.79 6.70 23.51; H191 -2.05 7.32 22.42; H192 -1.38 8.36 23.69; H193 -0.83 9.99 21.93; H194 0.25 9.53 20.61; H195 -1.41 8.93 20.63; C196 1.38 4.81 24.04; N197 1.71 6.10 23.48; C198 1.74 7.11 24.51; H199 0.41 4.81 24.57; H200 1.32 4.05 23.27; H201 2.14 4.48 24.76; H202 0.82 7.13 25.11; H203 1.87 8.11 24.09; H204 2.57 6.93 25.22; C205 2.75 4.12 20.86; N206 1.51 4.84 20.56; C207 0.32 4.00 20.70; H208 3.60 4.78 20.73; H209 2.87 3.29 20.16; H210 2.79 3.69 21.88; H211 -0.59 4.61 20.63; H212 0.27 3.43 21.64; H213 0.26 3.27 19.88"}, "notes_on_the_results": {"doubts": ["One of the potential's lowest adsorbed complexes reacted as DFT relaxed it, by this step or another, so there may be a way with no barrier, or a deeper well before the saddle."]}, "run_times": ["search for the step's paths with the learned potential PET-MAD and D3(BJ) (213 atoms): 9,736 s on 16 vCPUs (Intel Xeon).", "first guesses at the step's saddles with the learned potential PET-MAD and D3(BJ) (213 atoms): 1,504 s on 16 vCPUs (AMD EPYC).", "searches for saddles and their ends with a learned potential, and not DFT, 3 runs (213 atoms): 38 to 487 s each on one shared H100.", "turning groups about their bonds, with no energies: 4 s on 4 vCPUs (Intel Xeon).", "relaxations with a learned potential, and not DFT, 2 runs (203 to 213 atoms): 53 to 60 s each on one shared H100.", "checks of the proposed structures with the learned potential PET-MAD and D3(BJ), 2 runs (213 atoms): 172 to 819 s each on 8 vCPUs (AMD EPYC, Intel Xeon).", "r²SCAN+rVV10 relaxation in our DFT code, with the learned potential PET-MAD choosing the steps, 10 runs (176 to 213 atoms): 104 to 742 s each on 16 vCPUs (AMD EPYC, Intel Xeon).", "r²SCAN+rVV10 single point in our DFT code, with a search for lower electronic states, 13 runs (176 to 213 atoms): 91 to 247 s each on 16 vCPUs (AMD EPYC, AMD EPYC 9755, AMD EPYC 9R45, Intel Xeon).", "r²SCAN+rVV10 relaxation of a molecule in our DFT code, with the learned potential PET-MAD choosing the steps (37 atoms): 37 s on 16 vCPUs (AMD EPYC).", "r²SCAN+rVV10 single point of a molecule in our DFT code, with a search for lower electronic states (37 atoms): 30 s on 16 vCPUs (AMD EPYC).", "r²SCAN+rVV10 search for saddles and their ends in our DFT code, with the learned potential PET-MAD choosing the steps (213 atoms): 8,673 s on 16 vCPUs (Intel Xeon).", "search for the lowest product with the learned potential PET-MAD and D3(BJ) (213 atoms): 1,293 s on 16 vCPUs (AMD EPYC).", "r²SCAN+rVV10 relaxation of a molecule in our DFT code, with the learned potential PET-MAD choosing the steps, 2 runs (10 atoms): 17 to 46 s each on 8 vCPUs (AMD EPYC, Intel Xeon).", "r²SCAN+rVV10 single point of a molecule in our DFT code, with a search for lower electronic states, 2 runs (10 atoms): 19 to 30 s each on 8 vCPUs (AMD EPYC, AMD EPYC 9755).", "rev-vdW-DF2 single point in our DFT code, with a search for lower electronic states, 2 runs (176 to 203 atoms): 49 to 106 s each on 16 vCPUs (AMD EPYC, Intel Xeon).", "RPBE single point in our DFT code, with a search for lower electronic states, 2 runs (176 to 203 atoms): 50 to 124 s each on 16 vCPUs (AMD EPYC, Intel Xeon).", "HSE06-D3(BJ) single point in our DFT code, with a search for lower electronic states, 2 runs (176 to 203 atoms): 21 s each on one H100.", "rev-vdW-DF2 single point of a molecule in our DFT code, with a search for lower electronic states (37 atoms): 29 s on 16 vCPUs (AMD EPYC).", "RPBE single point of a molecule in our DFT code, with a search for lower electronic states (37 atoms): 18 s on 16 vCPUs (AMD EPYC).", "HSE06-D3(BJ) single point of a molecule in our DFT code, with a search for lower electronic states (37 atoms): 10 s on one H200.", "rev-vdW-DF2 single point of a molecule in our DFT code, with a search for lower electronic states (10 atoms): 17 s on 8 vCPUs (AMD EPYC).", "RPBE single point of a molecule in our DFT code, with a search for lower electronic states (10 atoms): 12 s on 8 vCPUs (AMD EPYC).", "HSE06-D3(BJ) single point of a molecule in our DFT code, with a search for lower electronic states (10 atoms): 20 s on 8 vCPUs (AMD EPYC).", "rev-vdW-DF2 single points on 4 structures in our DFT code, with a search for lower electronic states (213 atoms): 526 s on 16 vCPUs (AMD EPYC 9755).", "RPBE single points on 4 structures in our DFT code, with a search for lower electronic states (213 atoms): 610 s on 16 vCPUs (Intel Xeon).", "HSE06-D3(BJ) single points on 4 structures in our DFT code, with a search for lower electronic states (213 atoms): 76 s on one H100.", "r²SCAN+rVV10 force constants by finite differences in our DFT code, 6 runs (37 to 213 atoms): 597 to 3,631 s each on 16 vCPUs (AMD EPYC 9755, Intel Xeon, Intel Xeon 6975P-C).", "r²SCAN+rVV10 force constants by finite differences in our DFT code (10 atoms): 155 s on 8 vCPUs (AMD EPYC)."]}